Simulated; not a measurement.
{"formula": "Na2CoGa2O6", "space_group": "C2/m", "property": "refractive index and optical absorption", "method": {"name": "r²SCAN+U by independent particles, moved to HSE06's gap, without excitons, local fields, phonons or spin–orbit coupling", "program": "dft", "known_error": "We have no test on magnets, and in our tests on 54 other crystals with direct gaps over 1.2 eV, it missed the refractive index measured below the gap by 3% on average."}, "notes": ["In a magnet one shift for all transitions is crude, and those within an ion's own shell, which colour many such crystals, are missing.", "The onsets share the error of HSE06's gap. In our tests on 44 magnetic insulators of 3d metals, HSE06 missed the measured gap, mostly an edge of absorption, by 0.7 eV on average, and was usually too wide.", "The remaining notes are on the crystal's structure and ground state.", "In our tests on oxides, the gap in r²SCAN with a U missed measured ones by 0.5 eV on average, and was about as often too wide as too narrow.", "r²SCAN+U can choose the wrong magnetic order, or give one to a crystal that really has none."], "values": {"refractive_index_at_long_wavelengths": 2.06, "electronic_permittivity": 4.26, "refractive_index_at_589_nm": 2.18, "refractive_index_at_589_nm_by_polarisation": {"perpendicular to the ab plane": 1.95, "along a": 2.26, "along b": 2.31}, "birefringence_at_long_wavelengths": 0.275, "birefringence_at_589_nm": 0.354, "abbe_number": 11, "onset_of_direct_absorption_at_1_per_μm_eV": 3.41, "onset_above_band_gap_eV": 0.3, "onset_of_direct_absorption_at_10_per_μm_eV": 3.51, "direct_absorption_at_589_nm_per_μm": 0, "efficiency_of_an_ideal_solar_cell_0.5_μm_thick_by_direct_absorption_percent": 1.8}, "structure": {"cell": {"a": 5.058, "b": 8.682, "c": 5.663, "beta": 107.09}, "sites": [["Na", "4g", 0, 0.1666, 0], ["Co", "2c", 0, 0, 0.5], ["Ga", "4h", 0, 0.3348, 0.5], ["O", "4i", 0.2555, 0, 0.3147], ["O", "8j", 0.2195, 0.1616, 0.6871]], "relaxed_in": "r²SCAN+U (U = 2.3 eV on Co)", "starting_structure": "a calculated one from the Alexandria database"}, "ground_state": {"method": "r²SCAN+U", "program": "dft", "energy_above_hull_meV_per_atom": 31, "magnetic_order": "antiferromagnetic"}, "notes_on_the_results": {"notes": ["Every transition is moved up by 1.12 eV, which makes the least direct gap 3.11 eV, as in HSE06. That is also its band gap.", "The transition across r²SCAN+U's least direct gap is forbidden or nearly so: its Kane energy 2|p|²/m is under 0.01 eV. No transition at that point up to 3.0 eV higher has a mean Kane energy of 1 eV.", "Some polarisation reaches 1 per μm at 3.36 eV, and at 3.47 eV all of them do, a spread of 0.11 eV. The first polarisation lies at 5° from a and the last at 7° from c, 85° apart.", "Up to 10 eV, the mean ε₂, smoothed by 0.1 eV, has peaks of 6.4 at 4.0 eV, 5.1 at 5.1 eV and 2.6 at 6.8 eV.", "Sunlight (AM1.5G) offers 1.3 mA/cm² above the band gap of 3.11 eV, of which a film 500 nm thick on a mirror, with no reflection at its front, absorbs 0.7. With only the radiative loss of a perfect absorber with that gap, a film's efficiency would be 1.8%."]}, "run_times": {"this_property": ["HSE06 single point with band energies (22 atoms, 36 k-points, bands at 4 k-points, spin-polarised): 63 s on 16 vCPUs (Intel Xeon).", "r²SCAN+U single point with independent-particle optics (22 atoms, 180 k-points, 45-point k-mesh for the optics, 164 bands, k·p interpolation between the k-points, spin-polarised): 1.8 min on 16 vCPUs (Intel Xeon).", "r²SCAN+U single point with independent-particle optics (22 atoms, 180 k-points, 1 k-point for the optics, 40 empty bands, spin-polarised): 38 s on 16 vCPUs (AMD EPYC).", "Together these used 56 vCPU-minutes."]}}